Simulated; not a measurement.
{"formula": "C24H44N2O4", "space_group": "P-1", "property": "electric field gradients and quadrupole couplings", "method": {"name": "r²SCAN+rVV10", "program": "dft", "known_error": "In our tests on 74 crystals, 83 quadrupole couplings of various elements lay typically 10% from the measured ones, and within 25% four times in five, though small ones can be far off."}, "notes": ["The gradients are for atoms at rest. Vzz is the tensor's principal value of largest size. A coupling is the size of eQVzz/h, for the isotope's tabulated quadrupole moment Q (Stone, IAEA, INDC(NDS)-0833, 2021). A site's number counts its element's sites in the structure's order.", "Our tests had no ²H, and no ¹⁴N in a molecule. Where water or a CH₃, NH₃ or NH₄ group turns, a measured coupling is an average, and can be far smaller.", "The remaining notes are on the crystal's structure and ground state.", "In a crystal of molecules, the gap in r²SCAN+rVV10 was typically 35 to 45% narrower than by G₀W₀ in our tests."], "caution": "Some of these results are doubtful; see the notes after them.", "values": {"sites": {"C1": {"Vzz_1e21_V_per_m2": 3.26, "asymmetry": 0.69}, "C2": {"Vzz_1e21_V_per_m2": -0.29, "asymmetry": 0.88}, "C3": {"Vzz_1e21_V_per_m2": -0.41, "asymmetry": 0.18}, "C4": {"Vzz_1e21_V_per_m2": 0.57, "asymmetry": 0.92}, "C5": {"Vzz_1e21_V_per_m2": 0.67, "asymmetry": 0.21}, "C6": {"Vzz_1e21_V_per_m2": 0.35, "asymmetry": 0.17}, "C7": {"Vzz_1e21_V_per_m2": 3.32, "asymmetry": 0.76}, "C8": {"Vzz_1e21_V_per_m2": -0.3, "asymmetry": 0.18}, "C9": {"Vzz_1e21_V_per_m2": 4.02, "asymmetry": 0.82}, "C10": {"Vzz_1e21_V_per_m2": -0.33, "asymmetry": 0.22}, "C11": {"Vzz_1e21_V_per_m2": -0.41, "asymmetry": 0.6}, "C12": {"Vzz_1e21_V_per_m2": -0.26, "asymmetry": 0.45}, "H1": {"Vzz_1e21_V_per_m2": 2.81, "asymmetry": 0.02, "isotope": "2H", "quadrupole_coupling_size_MHz": 0.194, "highest_NQR_line_MHz": 0.147}, "H2": {"Vzz_1e21_V_per_m2": 2.64, "asymmetry": 0.04, "isotope": "2H", "quadrupole_coupling_size_MHz": 0.182, "highest_NQR_line_MHz": 0.138}, "H3": {"Vzz_1e21_V_per_m2": 2.71, "asymmetry": 0.03, "isotope": "2H", "quadrupole_coupling_size_MHz": 0.187, "highest_NQR_line_MHz": 0.142}, "H4": {"Vzz_1e21_V_per_m2": 2.77, "asymmetry": 0.06, "isotope": "2H", "quadrupole_coupling_size_MHz": 0.191, "highest_NQR_line_MHz": 0.146}, "H5": {"Vzz_1e21_V_per_m2": 2.72, "asymmetry": 0.03, "isotope": "2H", "quadrupole_coupling_size_MHz": 0.188, "highest_NQR_line_MHz": 0.142}, "H6": {"Vzz_1e21_V_per_m2": 2.7, "asymmetry": 0.03, "isotope": "2H", "quadrupole_coupling_size_MHz": 0.187, "highest_NQR_line_MHz": 0.141}, "H7": {"Vzz_1e21_V_per_m2": 2.73, "asymmetry": 0.04, "isotope": "2H", "quadrupole_coupling_size_MHz": 0.189, "highest_NQR_line_MHz": 0.143}, "H8": {"Vzz_1e21_V_per_m2": 2.78, "asymmetry": 0.02, "isotope": "2H", "quadrupole_coupling_size_MHz": 0.192, "highest_NQR_line_MHz": 0.145}, "H9": {"Vzz_1e21_V_per_m2": 2.82, "asymmetry": 0.02, "isotope": "2H", "quadrupole_coupling_size_MHz": 0.195, "highest_NQR_line_MHz": 0.147}, "H10": {"Vzz_1e21_V_per_m2": 2.81, "asymmetry": 0.02, "isotope": "2H", "quadrupole_coupling_size_MHz": 0.194, "highest_NQR_line_MHz": 0.147}, "H11": {"Vzz_1e21_V_per_m2": 2.71, "asymmetry": 0.03, "isotope": "2H", "quadrupole_coupling_size_MHz": 0.187, "highest_NQR_line_MHz": 0.142}, "H12": {"Vzz_1e21_V_per_m2": 2.73, "asymmetry": 0.02, "isotope": "2H", "quadrupole_coupling_size_MHz": 0.188, "highest_NQR_line_MHz": 0.142}, "H13": {"Vzz_1e21_V_per_m2": 2.68, "asymmetry": 0.02, "isotope": "2H", "quadrupole_coupling_size_MHz": 0.186, "highest_NQR_line_MHz": 0.14}, "H14": {"Vzz_1e21_V_per_m2": 2.76, "asymmetry": 0.02, "isotope": "2H", "quadrupole_coupling_size_MHz": 0.191, "highest_NQR_line_MHz": 0.144}, "H15": {"Vzz_1e21_V_per_m2": 2.62, "asymmetry": 0.08, "isotope": "2H", "quadrupole_coupling_size_MHz": 0.181, "highest_NQR_line_MHz": 0.139}, "H16": {"Vzz_1e21_V_per_m2": 2.72, "asymmetry": 0.02, "isotope": "2H", "quadrupole_coupling_size_MHz": 0.188, "highest_NQR_line_MHz": 0.142}, "H17": {"Vzz_1e21_V_per_m2": 2.69, "asymmetry": 0.02, "isotope": "2H", "quadrupole_coupling_size_MHz": 0.186, "highest_NQR_line_MHz": 0.141}, "H18": {"Vzz_1e21_V_per_m2": 2.74, "asymmetry": 0.02, "isotope": "2H", "quadrupole_coupling_size_MHz": 0.19, "highest_NQR_line_MHz": 0.143}, "H19": {"Vzz_1e21_V_per_m2": 2.72, "asymmetry": 0.02, "isotope": "2H", "quadrupole_coupling_size_MHz": 0.188, "highest_NQR_line_MHz": 0.142}, "H20": {"Vzz_1e21_V_per_m2": 2.74, "asymmetry": 0.03, "isotope": "2H", "quadrupole_coupling_size_MHz": 0.189, "highest_NQR_line_MHz": 0.143}, "H21": {"Vzz_1e21_V_per_m2": 2.7, "asymmetry": 0.02, "isotope": "2H", "quadrupole_coupling_size_MHz": 0.187, "highest_NQR_line_MHz": 0.141}, "H22": {"Vzz_1e21_V_per_m2": 2.05, "asymmetry": 0.17, "isotope": "2H", "quadrupole_coupling_size_MHz": 0.142, "highest_NQR_line_MHz": 0.112}, "O1": {"Vzz_1e21_V_per_m2": 12.2, "asymmetry": 0.17, "isotope": "17O", "quadrupole_coupling_size_MHz": 7.56, "highest_NQR_line_MHz": 2.26}, "O2": {"Vzz_1e21_V_per_m2": -14.7, "asymmetry": 0.09, "isotope": "17O", "quadrupole_coupling_size_MHz": 9.11, "highest_NQR_line_MHz": 2.73}, "N": {"Vzz_1e21_V_per_m2": -9.15, "asymmetry": 0.46, "Vzz_axis": "at 59° to its shortest bond (to C)", "isotope": "14N", "quadrupole_coupling_size_MHz": 4.52, "highest_NQR_line_MHz": 3.91}}}, "structure": {"cell": {"a": 5.391, "b": 6.756, "c": 17.218, "alpha": 77.04, "beta": 81.94, "gamma": 75.21}, "sites": [["C", "2i", 0.0462, 0.3076, 0.485], ["C", "2i", 0.1206, 0.6541, 0.2567], ["C", "2i", 0.1341, 0.44, 0.2397], ["C", "2i", 0.1267, 0.2579, 0.6952], ["C", "2i", 0.1278, 0.0437, 0.6812], ["C", "2i", 0.1516, 0.2399, 0.9534], ["C", "2i", 0.184, 0.6067, 0.4747], ["C", "2i", 0.3722, 0.3622, 0.1857], ["C", "2i", 0.3615, 0.9447, 0.6328], ["C", "2i", 0.3843, 0.1469, 0.1699], ["C", "2i", 0.3851, 0.1481, 0.9011], ["C", "2i", 0.3859, 0.9339, 0.8862], ["H", "2i", 0.0267, 0.7406, 0.074], ["H", "2i", 0.0423, 0.9526, 0.3479], ["H", "2i", 0.0391, 0.5541, 0.7885], ["H", "2i", 0.0877, 0.1527, 0.4714], ["H", "2i", 0.1397, 0.7643, 0.2], ["H", "2i", 0.1289, 0.3271, 0.2963], ["H", "2i", 0.1126, 0.934, 0.7382], ["H", "2i", 0.1508, 0.3647, 0.6382], ["H", "2i", 0.137, 0.1391, 0.0123], ["H", "2i", 0.1605, 0.3931, 0.9622], ["H", "2i", 0.2064, 0.1519, 0.1445], ["H", "2i", 0.2062, 0.9423, 0.8611], ["H", "2i", 0.2871, 0.6459, 0.2885], ["H", "2i", 0.2933, 0.2473, 0.7269], ["H", "2i", 0.3314, 0.6942, 0.4532], ["H", "2i", 0.3746, 0.4736, 0.1285], ["H", "2i", 0.3856, 0.0352, 0.227], ["H", "2i", 0.3961, 0.2559, 0.8435], ["H", "2i", 0.3861, 0.8219, 0.9433], ["H", "2i", 0.4385, 0.8631, 0.0717], ["H", "2i", 0.4544, 0.6409, 0.7869], ["H", "2i", 0.4876, 0.3038, 0.4099], ["O", "2i", 0.3491, 0.7593, 0.6223], ["O", "2i", 0.4561, 0.9763, 0.394], ["N", "2i", 0.2284, 0.4144, 0.4601]], "relaxed_in": "r²SCAN+rVV10", "starting_structure": "a measured one from the Crystallography Open Database"}, "ground_state": {"method": "r²SCAN+rVV10", "program": "dft", "energy_above_hull_meV_per_atom": 87, "magnetic_order": "none"}, "notes_on_the_results": {"notes": ["By Löwdin's projections, N's p orbital along the axis of Vzz holds 1.56 electrons, and the two across it 1.15 each on average. These counts move charge from anions to cations, so they compare only between sites with like neighbours, and to about 0.03 electron. In our tests such counts followed large changes of a gradient, but not always those of about 10%.", "Where the asymmetry is near 1, Vzz's sign and axis say little.", "The remaining notes are on the crystal's structure and ground state.", "Its volume ends 9% smaller than in the measured structure from which it began. The calculation leaves out thermal and zero-point expansion."]}, "run_times": {"this_property": ["r²SCAN+rVV10 single point with electric field gradients (74 atoms, 70 k-points): 15 s on 16 vCPUs (AMD EPYC).", "r²SCAN+rVV10 single point (74 atoms, 70 k-points): 40 s on 16 vCPUs (AMD EPYC).", "Together these used 15 vCPU-minutes."]}}